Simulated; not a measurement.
{"series": "exchange with a surface group, as the face changes (reaction: H₂(g) + Cl* → H* + HCl(g); crystal: GaAs; cover of the other sites: none; other atom's group: H; at a surface Ga atom)", "what_changes": "the face", "about": "These values are gathered from the members' own records, and the series may have further members that aren't given here. A pair of members is compared in the methods that have both. The methods disagree on it if two put it in opposite orders, each by more than any stated margin, and it's otherwise too close to tell if one is within that margin. Signs are counted likewise. A percentage is null where the mean size is within the margin. Agreement between methods doesn't show that they're right.", "quantities": [{"quantity": "the barrier from the lowest earlier minimum on the surface to the saddle, in eV", "methods_and_checks": ["Plane-wave PAW DFT on slabs in the DFT code, with no zero-point terms. A learned potential proposed the structures, r²SCAN+rVV10 converged them, and any other method is a single point on those. This sort of step hasn't been checked against measurements. Where 17 of our saddles' energies from the gas were set against experiments, mostly for small molecules on silicon and metals, r²SCAN+rVV10 was off by 0.38 eV on average (70% of their mean size), and too low in 16. On the same structures the error was 0.30 eV (55%) in rev-vdW-DF2, 0.28 eV (51%) in RPBE. RPBE has no dispersion term, so can put a state that dispersion binds, as it does a large adsorbed molecule, far too high. The methods' agreement is therefore also counted without it."], "members": [{"member": "(001)-c(4×4)α", "r²SCAN+rVV10": 1.55, "HSE06-D3(BJ)": 1.62, "rev-vdW-DF2": 1.48, "RPBE": 1.58}, {"member": "(110)", "note": "No path was found."}, {"member": "(111)A-2×2", "r²SCAN+rVV10": 0.95, "HSE06-D3(BJ)": 0.98, "rev-vdW-DF2": 0.94, "RPBE": 1.05, "ωB97M-V": 1.16}], "agreement": {"margin": 0.03, "all methods but RPBE": {"on_each_member's_sign": {"agree": 2, "disagree": 0}, "on_each_pair's_order": {"agree": 1, "disagree": 0}}, "all methods": {"on_each_member's_sign": {"agree": 2, "disagree": 0}, "on_each_pair's_order": {"agree": 1, "disagree": 0}}, "HSE06-D3(BJ) against r²SCAN+rVV10": {"on_each_member's_sign": {"agree": 2, "disagree": 0}, "on_each_pair's_order": {"agree": 1, "disagree": 0}, "mean_difference": 0.05, "mean_absolute_difference_as_percent_of_the_mean_size": 4.0, "mean_absolute_difference_in_changes_between_members_as_percent_of_their_mean_size": 6.7}, "rev-vdW-DF2 against r²SCAN+rVV10": {"on_each_member's_sign": {"agree": 2, "disagree": 0}, "on_each_pair's_order": {"agree": 1, "disagree": 0}, "mean_difference": -0.04, "mean_absolute_difference_as_percent_of_the_mean_size": 3.2, "mean_absolute_difference_in_changes_between_members_as_percent_of_their_mean_size": 10.0}, "RPBE against r²SCAN+rVV10": {"on_each_member's_sign": {"agree": 2, "disagree": 0}, "on_each_pair's_order": {"agree": 1, "disagree": 0}, "mean_difference": 0.065, "mean_absolute_difference_as_percent_of_the_mean_size": 5.2, "mean_absolute_difference_in_changes_between_members_as_percent_of_their_mean_size": 11.7}}}, {"quantity": "the largest rise on the whole way from the reactants to the products, any desorption included, in eV", "methods_and_checks": ["Plane-wave PAW DFT on slabs in the DFT code, with no zero-point terms. A learned potential proposed the structures, r²SCAN+rVV10 converged them, and any other method is a single point on those. This sort of step hasn't been checked against measurements. Where 17 of our saddles' energies from the gas were set against experiments, mostly for small molecules on silicon and metals, r²SCAN+rVV10 was off by 0.38 eV on average (70% of their mean size), and too low in 16. On the same structures the error was 0.30 eV (55%) in rev-vdW-DF2, 0.28 eV (51%) in RPBE. RPBE has no dispersion term, so can put a state that dispersion binds, as it does a large adsorbed molecule, far too high. The methods' agreement is therefore also counted without it."], "members": [{"member": "(001)-c(4×4)α", "r²SCAN+rVV10": 1.55, "HSE06-D3(BJ)": 1.62, "rev-vdW-DF2": 1.48, "RPBE": 1.61}, {"member": "(110)", "note": "No path was found."}, {"member": "(111)A-2×2", "r²SCAN+rVV10": 1.29, "HSE06-D3(BJ)": 1.3, "rev-vdW-DF2": 1.24, "RPBE": 1.08, "ωB97M-V": 1.27}], "agreement": {"margin": 0.03, "all methods but RPBE": {"on_each_member's_sign": {"agree": 2, "disagree": 0}, "on_each_pair's_order": {"agree": 1, "disagree": 0}}, "all methods": {"on_each_member's_sign": {"agree": 2, "disagree": 0}, "on_each_pair's_order": {"agree": 1, "disagree": 0}}, "HSE06-D3(BJ) against r²SCAN+rVV10": {"on_each_member's_sign": {"agree": 2, "disagree": 0}, "on_each_pair's_order": {"agree": 1, "disagree": 0}, "mean_difference": 0.04, "mean_absolute_difference_as_percent_of_the_mean_size": 2.8, "mean_absolute_difference_in_changes_between_members_as_percent_of_their_mean_size": 23.1}, "rev-vdW-DF2 against r²SCAN+rVV10": {"on_each_member's_sign": {"agree": 2, "disagree": 0}, "on_each_pair's_order": {"agree": 1, "disagree": 0}, "mean_difference": -0.06, "mean_absolute_difference_as_percent_of_the_mean_size": 4.2, "mean_absolute_difference_in_changes_between_members_as_percent_of_their_mean_size": 7.7}, "RPBE against r²SCAN+rVV10": {"on_each_member's_sign": {"agree": 2, "disagree": 0}, "on_each_pair's_order": {"agree": 1, "disagree": 0}, "mean_difference": -0.075, "mean_absolute_difference_as_percent_of_the_mean_size": 9.5, "mean_absolute_difference_in_changes_between_members_as_percent_of_their_mean_size": 103.8}}}, {"quantity": "the saddle's energy from the gas, in eV", "methods_and_checks": ["Plane-wave PAW DFT on slabs in the DFT code, with no zero-point terms. A learned potential proposed the structures, r²SCAN+rVV10 converged them, and any other method is a single point on those. This sort of step hasn't been checked against measurements. Where 17 of our saddles' energies from the gas were set against experiments, mostly for small molecules on silicon and metals, r²SCAN+rVV10 was off by 0.38 eV on average (70% of their mean size), and too low in 16. On the same structures the error was 0.30 eV (55%) in rev-vdW-DF2, 0.28 eV (51%) in RPBE. RPBE has no dispersion term, so can put a state that dispersion binds, as it does a large adsorbed molecule, far too high. The methods' agreement is therefore also counted without it."], "members": [{"member": "(001)-c(4×4)α", "r²SCAN+rVV10": 1.47, "HSE06-D3(BJ)": 1.51, "rev-vdW-DF2": 1.42, "RPBE": 1.61}, {"member": "(110)", "note": "No path was found."}, {"member": "(111)A-2×2", "r²SCAN+rVV10": 0.87, "HSE06-D3(BJ)": 0.87, "rev-vdW-DF2": 0.88, "RPBE": 1.08, "ωB97M-V": 1.06}], "agreement": {"margin": 0.03, "all methods but RPBE": {"on_each_member's_sign": {"agree": 2, "disagree": 0}, "on_each_pair's_order": {"agree": 1, "disagree": 0}}, "all methods": {"on_each_member's_sign": {"agree": 2, "disagree": 0}, "on_each_pair's_order": {"agree": 1, "disagree": 0}}, "HSE06-D3(BJ) against r²SCAN+rVV10": {"on_each_member's_sign": {"agree": 2, "disagree": 0}, "on_each_pair's_order": {"agree": 1, "disagree": 0}, "mean_difference": 0.02, "mean_absolute_difference_as_percent_of_the_mean_size": 1.7, "mean_absolute_difference_in_changes_between_members_as_percent_of_their_mean_size": 6.7}, "rev-vdW-DF2 against r²SCAN+rVV10": {"on_each_member's_sign": {"agree": 2, "disagree": 0}, "on_each_pair's_order": {"agree": 1, "disagree": 0}, "mean_difference": -0.02, "mean_absolute_difference_as_percent_of_the_mean_size": 2.6, "mean_absolute_difference_in_changes_between_members_as_percent_of_their_mean_size": 10.0}, "RPBE against r²SCAN+rVV10": {"on_each_member's_sign": {"agree": 2, "disagree": 0}, "on_each_pair's_order": {"agree": 1, "disagree": 0}, "mean_difference": 0.175, "mean_absolute_difference_as_percent_of_the_mean_size": 15.0, "mean_absolute_difference_in_changes_between_members_as_percent_of_their_mean_size": 11.7}}}, {"quantity": "the adsorption energy, in eV", "methods_and_checks": ["Plane-wave PAW DFT on slabs in the DFT code, with no zero-point terms. A learned potential proposed the structures, r²SCAN+rVV10 converged them, and any other method is a single point on those. This sort of step hasn't been checked against measurements. Where 17 of our saddles' energies from the gas were set against experiments, mostly for small molecules on silicon and metals, r²SCAN+rVV10 was off by 0.38 eV on average (70% of their mean size), and too low in 16. On the same structures the error was 0.30 eV (55%) in rev-vdW-DF2, 0.28 eV (51%) in RPBE. RPBE has no dispersion term, so can put a state that dispersion binds, as it does a large adsorbed molecule, far too high. The methods' agreement is therefore also counted without it."], "members": [{"member": "(001)-c(4×4)α", "r²SCAN+rVV10": -0.09, "HSE06-D3(BJ)": -0.11, "rev-vdW-DF2": -0.07, "RPBE": 0.03}, {"member": "(110)", "r²SCAN+rVV10": -0.11, "HSE06-D3(BJ)": -0.14, "rev-vdW-DF2": -0.08, "RPBE": 0.06, "ωB97M-V": -0.15}, {"member": "(111)A-2×2", "r²SCAN+rVV10": -0.08, "HSE06-D3(BJ)": -0.11, "rev-vdW-DF2": -0.07, "RPBE": 0.03, "ωB97M-V": -0.11}], "agreement": {"margin": 0.03, "all methods but RPBE": {"on_each_member's_sign": {"agree": 3, "disagree": 0}, "on_each_pair's_order": {"agree": 0, "disagree": 0, "too_close_to_tell": 3}}, "all methods": {"on_each_member's_sign": {"agree": 0, "disagree": 1, "too_close_to_tell": 2}, "on_each_pair's_order": {"agree": 0, "disagree": 0, "too_close_to_tell": 3}}, "HSE06-D3(BJ) against r²SCAN+rVV10": {"on_each_member's_sign": {"agree": 3, "disagree": 0}, "on_each_pair's_order": {"agree": 0, "disagree": 0, "too_close_to_tell": 3}, "mean_difference": -0.0267, "mean_absolute_difference_as_percent_of_the_mean_size": 28.6, "mean_absolute_difference_in_changes_between_members_as_percent_of_their_mean_size": null}, "rev-vdW-DF2 against r²SCAN+rVV10": {"on_each_member's_sign": {"agree": 3, "disagree": 0}, "on_each_pair's_order": {"agree": 0, "disagree": 0, "too_close_to_tell": 3}, "mean_difference": 0.02, "mean_absolute_difference_as_percent_of_the_mean_size": 21.4, "mean_absolute_difference_in_changes_between_members_as_percent_of_their_mean_size": null}, "ωB97M-V against r²SCAN+rVV10": {"on_each_member's_sign": {"agree": 2, "disagree": 0}, "on_each_pair's_order": {"agree": 0, "disagree": 0, "too_close_to_tell": 1}, "mean_difference": -0.035, "mean_absolute_difference_as_percent_of_the_mean_size": 36.8, "mean_absolute_difference_in_changes_between_members_as_percent_of_their_mean_size": null}, "RPBE against r²SCAN+rVV10": {"on_each_member's_sign": {"agree": 0, "disagree": 1, "too_close_to_tell": 2}, "on_each_pair's_order": {"agree": 0, "disagree": 0, "too_close_to_tell": 3}, "mean_difference": 0.133, "mean_absolute_difference_as_percent_of_the_mean_size": 142.9, "mean_absolute_difference_in_changes_between_members_as_percent_of_their_mean_size": null}}}, {"quantity": "the reaction energy, in eV", "methods_and_checks": ["Plane-wave PAW DFT on slabs in the DFT code, with no zero-point terms. A learned potential proposed the structures, r²SCAN+rVV10 converged them, and any other method is a single point on those. This sort of step hasn't been checked against measurements. Where 17 of our saddles' energies from the gas were set against experiments, mostly for small molecules on silicon and metals, r²SCAN+rVV10 was off by 0.38 eV on average (70% of their mean size), and too low in 16. On the same structures the error was 0.30 eV (55%) in rev-vdW-DF2, 0.28 eV (51%) in RPBE. RPBE has no dispersion term, so can put a state that dispersion binds, as it does a large adsorbed molecule, far too high. The methods' agreement is therefore also counted without it."], "members": [{"member": "(001)-c(4×4)α", "r²SCAN+rVV10": 1.05, "HSE06-D3(BJ)": 1.03, "rev-vdW-DF2": 1.02, "RPBE": 0.89}, {"member": "(110)", "r²SCAN+rVV10": 1.14, "HSE06-D3(BJ)": 1.13, "rev-vdW-DF2": 1.11, "RPBE": 0.89, "ωB97M-V": 1.09}, {"member": "(111)A-2×2", "r²SCAN+rVV10": 1.21, "HSE06-D3(BJ)": 1.19, "rev-vdW-DF2": 1.18, "RPBE": 1.02, "ωB97M-V": 1.16}], "agreement": {"margin": 0.03, "all methods but RPBE": {"on_each_member's_sign": {"agree": 3, "disagree": 0}, "on_each_pair's_order": {"agree": 3, "disagree": 0}}, "all methods": {"on_each_member's_sign": {"agree": 3, "disagree": 0}, "on_each_pair's_order": {"agree": 2, "disagree": 0, "too_close_to_tell": 1}}, "HSE06-D3(BJ) against r²SCAN+rVV10": {"on_each_member's_sign": {"agree": 3, "disagree": 0}, "on_each_pair's_order": {"agree": 3, "disagree": 0}, "mean_difference": -0.0167, "mean_absolute_difference_as_percent_of_the_mean_size": 1.5, "mean_absolute_difference_in_changes_between_members_as_percent_of_their_mean_size": 6.3}, "rev-vdW-DF2 against r²SCAN+rVV10": {"on_each_member's_sign": {"agree": 3, "disagree": 0}, "on_each_pair's_order": {"agree": 3, "disagree": 0}, "mean_difference": -0.03, "mean_absolute_difference_as_percent_of_the_mean_size": 2.6, "mean_absolute_difference_in_changes_between_members_as_percent_of_their_mean_size": 0.0}, "ωB97M-V against r²SCAN+rVV10": {"on_each_member's_sign": {"agree": 2, "disagree": 0}, "on_each_pair's_order": {"agree": 1, "disagree": 0}, "mean_difference": -0.05, "mean_absolute_difference_as_percent_of_the_mean_size": 4.3, "mean_absolute_difference_in_changes_between_members_as_percent_of_their_mean_size": 0.0}, "RPBE against r²SCAN+rVV10": {"on_each_member's_sign": {"agree": 3, "disagree": 0}, "on_each_pair's_order": {"agree": 2, "disagree": 0, "too_close_to_tell": 1}, "mean_difference": -0.2, "mean_absolute_difference_as_percent_of_the_mean_size": 17.6, "mean_absolute_difference_in_changes_between_members_as_percent_of_their_mean_size": 56.2}}}]}